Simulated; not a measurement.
{"formula": "CdIn2GeAs4", "space_group": "I-42m", "property": "quasiparticle band gap", "method": {"name": "G₀W₀ from HSE06, without phonons or spin–orbit coupling, but for the values that name the coupling", "program": "dft", "known_error": "In our tests on six crystals whose gaps in r²SCAN are too narrow to start from, G₀W₀ from HSE06 without spin–orbit coupling was 0.1 to 0.5 eV wider than the measured gap."}, "notes": ["For the gap with spin–orbit coupling, each band edge is moved as the coupling moves it in r²SCAN.", "The DFT code gives the quasiparticle levels, and our own scripts extrapolate them in plane waves and k-points and interpolate them onto a denser mesh of k-points."], "values": {"band_gap_eV": 0.55, "gap_type": "direct", "valence_top_at": "Γ", "conduction_bottom_at": "Γ", "least_direct_gap_eV": 0.55, "numerical_error_eV": 0.07, "quasiparticle_weight_at_valence_top": 0.75, "quasiparticle_weight_at_conduction_bottom": 0.77, "gap_between_the_same_states_in_HSE06_eV": 0.47, "gap_between_the_same_states_with_bare_exchange_eV": 4.8, "band_gap_with_spin_orbit_eV": 0.48, "least_direct_gap_with_spin_orbit_eV": 0.48}, "structure": {"cell": {"a": 6.024, "c": 11.69}, "sites": [["Cd", "2a", 0, 0, 0], ["In", "4d", 0, 0.5, 0.25], ["Ge", "2b", 0, 0, 0.5], ["As", "8i", 0.235, 0.235, 0.3811]], "relaxed_in": "r²SCAN+rVV10", "starting_structure": "a calculated one from the Alexandria database"}, "ground_state": {"method": "r²SCAN+rVV10", "program": "dft", "energy_above_hull_meV_per_atom": 6, "band_gap_eV": 0.14, "magnetic_order": "none"}, "notes_on_the_results": {"notes": ["On 75 k-points, with the screening and the empty bands cut off at 100 eV, G₀W₀'s gap is an unconverged 0.62 eV. Extrapolating the mesh, from 32 and 75 points, changes that by +0.04 eV. Extrapolating the basis, by runs with harder PAW files and cutoffs of up to 260 eV on a coarser mesh, and by a remainder that is fitted to higher cutoffs in small cells, changes it by −0.12 eV. The numerical error is about ±0.07 eV, mostly from the basis.", "With the coupling, r²SCAN's least direct gap is 0.09 eV. Its bands are taken not to be inverted, since the states on the gap's two sides don't exchange their weights on the elements."]}, "run_times": {"this_property": ["G₀W₀@HSE06 quasiparticle energies with their ground state, 5 runs (8 atoms): from 31 s (4 k-points, 586 bands, 105 eV screening cutoff) to 93 s (75 k-points, 542 bands, 100 eV screening cutoff) on 16 vCPUs (AMD EPYC), summing to 4.6 min.", "G₀W₀@HSE06 quasiparticle energies with their ground state (8 atoms, 4 k-points, 542 bands, 100 eV screening cutoff): 25 s on 4 vCPUs (AMD EPYC).", "r²SCAN+rVV10 single point with band energies (8 atoms, 5×5×5 k-mesh, bands at 11 k-points): 14 s on 4 vCPUs (AMD EPYC).", "r²SCAN single point, 2 runs (8 atoms): 11 s (75 k-points) and 14 s (200 k-points) on 4 vCPUs (AMD EPYC).", "r²SCAN single point with band energies, 5 runs (8 atoms): from 9 s (5×5×5 k-mesh, bands at 3 k-points) to 22 s (5×5×5 k-mesh, bands at 70 k-points) on 4 vCPUs (AMD EPYC), summing to 66 s.", "r²SCAN+SOC single point with band energies (8 atoms, 75 k-points, with a search for the band edges over many further k-points): 19 s on 16 vCPUs (AMD EPYC).", "r²SCAN+SOC single point with band energies (8 atoms, 75 k-points, bands at 6 k-points): 29 s on 4 vCPUs (AMD EPYC).", "Together these used 89 vCPU-minutes."]}}